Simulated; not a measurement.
{"formula": "Nb3VSn2C2", "space_group": "P3m1", "property": "orbital make-up of the electronic states", "method": {"name": "r²SCAN, with Löwdin's projections of the states", "program": "our DFT code", "known_error": "In our tests on 61 crystals, our DFT code and VASP agreed within 0.05 eV on a centre and 1 point on a share nine times in ten, but another choice of orbitals often changes a share by 10 to 60% of itself, and typically moves a centre by 0.1 eV, or by 0.3 for an early metal's d and 0.7 for a metal's p."}, "notes": ["Our DFT code projects the states on free atoms' orbitals, made orthogonal by Löwdin's method, and our own script averages over energy, so counts and shares are approximate.", "A shell's centre is the mean energy of the middle 80% of its filled states, over all its element's atoms, and its marks are the means around their 10% and 90% points. Its count includes its share of the bonds, so a formally empty shell has one too.", "Energies are from the Fermi level, and states are counted down to −17 eV. A shell may have gaps between its marks, so its centre is a mean and needn't be a level. Weight in a distant band can pull a mark far out, and the centre too.", "Densities of states are of both spins, and are converged to about 5%, except beside narrow peaks and in dips. Those at the Fermi level are averaged over about 0.1 eV, so beside a steep edge they take in its tail.", "The rest of the states lies in shells that aren't named, such as most elements' outer s, or in no orbital, as between the atoms. Most metals' empty p shells aren't projected on, so their neighbours' counts and shares take in part of that weight.", "These states are calculated without spin–orbit coupling, which would split Sn 5p.", "The remaining notes are on the crystal's structure and ground state.", "r²SCAN puts grey tin, the reference for Sn, about 0.1 eV per atom too far below white tin, the metal (against the real difference in Mehl et al., arXiv:2010.07168). So a metal's formation energy can be about 0.1 eV too high for each Sn atom, as our fit to measured intermetallics also finds, with a wide scatter. That changes its energy above the hull only where elemental Sn is a competing phase."], "values": {"filled_shells": {"Nb 4d": {"electrons_per_atom": 4.2, "centre_eV": -3.34, "lower_mark_eV": null, "upper_mark_eV": -0.6}, "V 3d": {"electrons_per_atom": 3.9, "centre_eV": -2.45, "lower_mark_eV": -6.0, "upper_mark_eV": -0.4}, "Sn 5s": {"electrons_per_atom": 1.4, "centre_eV": -7.97, "lower_mark_eV": -10.6, "upper_mark_eV": -3.6}, "Sn 5p": {"electrons_per_atom": 2.7, "centre_eV": -3.7, "lower_mark_eV": null, "upper_mark_eV": -1.3}, "C 2p": {"electrons_per_atom": 3.2, "centre_eV": -4.68, "lower_mark_eV": -6.0, "upper_mark_eV": -3.1}}, "states_at_the_fermi_level_per_eV_per_atom": 0.52, "mean_states_per_eV_per_atom_in_ranges_from_the_fermi_level": {"−1.5 to 0 eV": 0.44, "−0.3 to 0 eV": 0.43, "0 to 0.3 eV": 0.58, "0 to 1.5 eV": 0.7}, "shares_at_the_fermi_level_percent": {"Nb 4d": 47, "V 3d": 34, "Sn 5p": 10, "C 2p": 5, "Sn 5s": 2, "the rest": 3}, "states_at_the_fermi_level_per_eV_per_atom_of_its_element": {"Nb 4d": 0.65, "V 3d": 1.41, "Sn 5s": 0.043, "Sn 5p": 0.2, "C 2p": 0.096}}, "structure": {"cell": {"a": 3.234, "c": 13.538}, "sites": [["Nb", "1a", 0, 0, 0], ["Nb", "1a", 0, 0, 0.344], ["Nb", "1b", "1/3", "2/3", 0.514], ["V", "1b", "1/3", "2/3", 0.8476], ["Sn", "1a", 0, 0, 0.6866], ["Sn", "1b", "1/3", "2/3", 0.1725], ["C", "1c", "2/3", "1/3", 0.4291], ["C", "1c", "2/3", "1/3", 0.9149]], "relaxed_in": "r²SCAN", "starting_structure": "a calculated one from the Open Quantum Materials Database"}, "ground_state": {"method": "r²SCAN", "program": "our DFT code", "energy_above_hull_meV_per_atom": 22, "magnetic_order": "none"}, "notes_on_the_results": {"notes": ["Part of Nb 4d lies far down, among the s bands, which pull its lower mark down to −8.0 eV, so that isn't given as a value.", "Part of Sn 5p lies far down, among the s bands, which pull its lower mark down to −8.1 eV, so that isn't given as a value.", "Within 1.5 eV of the Fermi level the density of states, per eV and atom and averaged over about 0.1 eV, is highest (0.92) at +0.60 eV. Within 1.5 eV of the Fermi level it is lowest (0.24) at the lower end of that range."]}, "run_times": {"this_property": ["Our DFT code, r²SCAN single point with density of states (8 atoms, 507 k-points, 2,645-point k-mesh for the density of states): 23 s on 16 vCPUs (AMD EPYC)."]}}